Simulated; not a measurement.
{"formula": "PtSi3As2", "space_group": "P1", "property": "point defect", "of": {"defect": "C on As's site", "site": ["As", "1a", 0.9402, 0.5613, 0.5942]}, "method": {"name": "r²SCAN supercell at one k-point, searched from several starting structures in PBEsol, corrected for its size, and set against HSE06's band edges", "program": "VASP 6.6.1, with our DFT code for the band edges and the permittivity, and pydefect 0.10.1 for the correction", "known_error": "Twenty-four acceptors' levels were 0.26 eV from measured ones on average, and mostly too deep; formation energies were 0.5 eV off for Schottky and Frenkel pairs, nearly all in halides, and a like calculation of neutral oxygen vacancies was 0.8 eV off."}, "notes": ["This method can miss carriers that trap themselves on low-spin Co in its oxides, so it may miss one on Pt here, and a shallow level may in truth be deep.", "Only the nearest neighbours are listed, so longer bonds may be left out."], "caution": "Some of these results are doubtful; see the notes after them.", "structure": {"cell": {"a": 4.981, "b": 5.672, "c": 8.334, "alpha": 91.86, "beta": 93.25, "gamma": 108.06}, "sites": [["Pt", "1a", 0, 0, 0], ["Pt", "1a", 0.1417, 0.277, 0.428], ["Si", "1a", 0.1945, 0.7468, 0.8361], ["Si", "1a", 0.3239, 0.0518, 0.2341], ["Si", "1a", 0.4845, 0.312, 0.6563], ["Si", "1a", 0.7251, 0.6182, 0.102], ["Si", "1a", 0.8125, 0.2491, 0.1872], ["Si", "1a", 0.8188, 0.9044, 0.5021], ["As", "1a", 0.3373, 0.4081, 0.9124], ["As", "1a", 0.4394, 0.6853, 0.3144], ["As", "1a", 0.6402, 0.9866, 0.7515], ["As", "1a", 0.9402, 0.5613, 0.5942]], "relaxed_in": "r²SCAN", "starting_structure": "a calculated one from the Alexandria database"}, "values": {"host_band_gap_eV": 0.76, "stable_charges": [0, -1], "transition_levels": [{"charges": "0/-1", "above_valence_band_eV": 0.01, "below_conduction_band_eV": 0.75, "kind": "shallow acceptor"}], "formation_energy_with_fermi_level_at_valence_band_top_eV": {"0": 2.47, "-1": 2.48}, "formation_energy_with_fermi_level_in_mid_gap_eV": 2.1, "growth_for_these_energies": {"favours_the_defect": "most", "chemical_potentials_from_elements_at_0_K_eV": {"C": -0.59, "As": -0.29}, "in_equilibrium_with": ["solid SiC from the Materials Project", "solid PtSi from the Materials Project"]}}, "ground_state": {"method": "r²SCAN", "program": "our DFT code", "energy_above_hull_meV_per_atom": 0, "magnetic_order": "none"}, "notes_on_the_results": {"notes": ["Charges from +1 to −1 were calculated, in a supercell of 48 atoms whose images lie 10.0 Å apart. There, at one mean-value k-point, away from Γ, VASP relaxed twelve defect structures with PBEsol, and then, with r²SCAN, the best at each charge that the defect held. A relaxation stops, often at its first step in the second functional, once it is predicted to gain under 4 meV more in the first or 8 meV in the second, and that gain is counted. One that runs out of steps may have up to 50 meV left. The size correction (after Kumagai and Oba) uses a static permittivity of 19 to 22 by axis. Of three sites it is on the one that is lowest at a charge of −1, by 0.27 and 0.80 eV in PBEsol. Its other charges were started only there, and on another site its levels may differ. Of the four sites that As has, only three were calculated.", "Aligned by the mean electrostatic potential, HSE06's valence-band top lies 0.18 eV below r²SCAN's, and its conduction-band bottom 0.07 eV above r²SCAN's, whose gap is 0.51 eV with the supercell's settings. These values leave out spin–orbit coupling, which hardly changes the ground state's gap. Unless it is said below, a deep level stays put while those edges move, so its depth changes by that edge's shift.", "The level (0/−1) is shallow: no deeper state of its hole was found by a search that began in PBEsol, and a hydrogen-like model with a calculated band mass of 0.31 free-electron masses binds it by under 0.01 eV.", "At a charge of −1, it has 3 Si at 1.91 Å and 1 Pt at 2.70 Å, where As had 3 Si at 2.36 Å and 1 Pt at 2.56 Å.", "With the Fermi level at the valence-band top, the formation energy is 3.95 eV at a charge of +1. By these runs that charge is never stable, and in a larger cell the defect may not keep it.", "The remaining notes are on the crystal's structure and ground state.", "At its size, the gap in r²SCAN is typically 20 to 40% too narrow, by our tests, and can be under half the real one."]}, "run_times": {"this_property": ["Our DFT code, r²SCAN single point (12 atoms, 48 k-points): 9 s on 4 vCPUs (AMD EPYC).", "Our DFT code, HSE06 single point with band energies (12 atoms, 80 k-points, bands at 9 k-points): 7.0 min on 16 vCPUs (Intel Xeon).", "Our DFT code, r²SCAN single point with band energies (12 atoms, 90 k-points, bands at 4 k-points): 41 s on 4 vCPUs (Intel Xeon).", "Our DFT code, r²SCAN DFPT Γ-point phonons, permittivity and Born charges with their ground state (12 atoms, 120 k-points, further k-points of its own for the field's response): 4.0 min on 16 vCPUs (AMD EPYC).", "pydefect, finite-size charge corrections, 11 runs: 2 to 3 s each on 4 vCPUs (AMD EPYC), summing to 23 s.", "Its runs, timed or not, include those on the perfect crystal, and any on an element, but not those behind its hull of competing phases."]}}